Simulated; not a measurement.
{"film": "amorphous In–Ga–Zn oxide (In:Ga:Zn = 1:1:4)", "defect": "an oxygen vacancy", "method": "Plane-wave PAW DFT in VASP 6.6.1, with the potentials In_d, Ga_d_GW, Zn, O and H, at 450 eV, in a periodic amorphous cell of about 72 metal atoms, made self-consistent at the one k-point (¼, ¼, ¼). Each run begins with a rough one in PBEsol, which in a charged cell gives a BRMIX warning, as it starts from neutral atoms. Every run is a single point at a structure that r²SCAN relaxed in our DFT code, in a cell that a learned potential had quenched. A defect's structure is a minimum from a search about one site. It needn't be the lowest there, nor its charge the stable one. The cell has one defect for about 100 O, and a uniform background cancels any charge. Its O are matched to the perfect film's by the least movement, which also names any vacant site, and a distance from the defect is from the nearest of that site and its H. The O K edge is the absorption of X-rays by one O's 1s electron, in the dipole approximation, as the mean of three polarisations. The cell is made self-consistent, without spin, with a whole 1s electron or half of one taken from that O and from the cell, in the meta-GGA r²SCAN or LAK. With that density held, the empty levels are found at four special k-points. A line's energy is its level, plus the cost in total energy of the whole hole in the same functional, plus one constant for each method, which puts crystalline ZnO's highest peak at 537.6 eV, the median of seven published spectra, which span 1.1 eV. Lines are Gaussians, 1 eV wide at half height, and there are no vibrations or excitations of a second electron. Everything is for 528 to 548 eV. The edge is where the cross-section first reaches 0.25 Mb, the mean energy is weighted by it, and a peak is a maximum that stands out by 3% of the highest. An initial-state shift is the depth of r²SCAN's 1s level with no hole, less the mean in the perfect cell. For that, the levels of the half of the atoms that lie furthest from the defect are aligned with the perfect cell's. The O is the hydroxyl's, or at a vacancy the one within 4 Å whose level the vacancy changes most, up or down. It's compared with the O at the same site of the perfect film. A film's spectrum would be the mean over all its O. The initial-state shifts aren't corrected for the charged defect's periodic images or background. In, Ga and Zn count as bonded to O within 2.65, 2.35 and 2.5 Å, and to H within 2.45, 2.2 and 2.25, and H to O within 1.3.", "film's_making": "The film is modelled by 6 cubic, periodic and stoichiometric cells of 156 atoms, with no surface and no hydrogen of their own. A learned potential cooled each from a melt, at 10 K/ps from 1,900 to 700 K, at no pressure. 2 more of this film's cells were dropped for beginning to crystallise. r²SCAN relaxed the cells to zero pressure, though a cube keeps a shear stress of about 1 GPa, and aged them: it put a vacancy (neutral, and +2) or a proton at each O, or a hydride beside each metal atom, relaxed, undid that and relaxed again, and kept any form that was over 0.04 eV lower with no O–O or metal–metal bond. A wider search can still find lower ones. A sputtered or ALD film isn't made so, and its structure may differ.", "known_errors": "At three sites in r²SCAN with a whole hole, a 3×3×3 mesh in place of the four k-points changed the cross-section by 1% on average, and moved the edge and peaks by at most 0.1 eV, though a faint peak can come or go. No larger cell was tried, and no second code has repeated a spectrum.", "lab_check": "Six measured peaks of crystalline β-Ga₂O₃, In₂O₃ and Mg(OH)₂ were compared with our nearest ones. On the scale that we had fixed beforehand, from the highest peaks of ZnO and MgO, r²SCAN's with a whole hole were 1.0 eV off on average, or 30% of the peaks' spacing, which misses our bar of 15%. That matched different peaks of MgO, so after seeing the spectra we set the scale here on ZnO alone. On it the miss is 0.5 eV (15%) with a whole hole in either functional, which is no fresh test. Half a hole does as well on the oxides, but gives no separate first peak in the hydroxide. The heights weren't checked, and we found no measured spectrum of a film like these or of a defect.", "series": "O K edges: oxygen vacancies in amorphous In–Ga–Zn oxide (In:Ga:Zn = 1:1:4)", "cell": {"name": "cell 3, site 83", "atoms_with_no_defect": "In12 Ga12 Zn48 O84", "side_Å": 12.46, "film's_density_g/cm³": 5.7}, "charge": "+2", "metals_about_the_vacant_site_in_the_perfect_film": "InZn3", "atoms_within_4_Å_of_the_defect_or_described_below,_by_their_numbers_in_this_cell,_xyz_in_Å": "the vacant site: 0.00 0.00 0.00; In 9: 1.38 0.78 -0.20; O 117: 1.04 -0.43 -1.81; O 100: 0.11 1.73 1.27; O 101: -1.87 -0.89 -1.02; Zn 34: -0.26 0.29 2.45; Zn 62: 0.90 -2.11 -0.96; Zn 28: -2.11 0.96 -1.39; O 78: 2.76 -0.13 1.09; Ga 23: -2.45 -1.59 0.57; O 125: -1.68 -1.04 2.26; O 106: 0.40 -2.80 1.14; O 143: -0.68 1.66 -2.67; O 149: 1.98 2.52 -1.03; O 154: -3.05 1.85 0.23; Zn 37: 0.09 3.19 -1.75; O 98: 1.17 -0.47 3.43; O 127: -0.38 -3.26 -1.72; Zn 44: -1.68 -2.10 -2.61; O 124: 2.72 -2.56 -0.45; In 11: 0.48 0.25 -3.74; Ga 15: 0.67 3.48 1.86", "about_this_form": ["A wider search in r²SCAN has since found a lower form at this site and charge."], "O": "atom 100", "is": "the most changed O within 4 Å", "neighbours_(and_how_many_O_each_metal_has)": "Zn at 1.90 Å (3 O), Ga at 1.93 Å (5 O), In at 2.16 Å (4 O)", "from_the_defect_Å": 2.15, "in_the_perfect_film": "Ga at 1.82 Å (4 O), Zn at 1.95 Å (4 O), In at 2.16 Å (5 O)", "moved_from_there_Å": 1.13, "initial-state_shift_in_r²SCAN_eV": 0.51, "of_which_the_change_from_the_perfect_film_eV": 0.86, "absorption_in_the_perfect_film": {"cross-section_in_Mb_at_every_0.5_eV_from_528_eV": {"r²SCAN, whole hole": "0.00 0.00 0.00 0.00 0.00 0.01 0.05 0.13 0.29 0.53 0.75 0.76 0.70 0.77 0.91 1.07 1.15 1.00 0.76 0.63 0.62 0.62 0.57 0.50 0.48 0.48 0.44 0.42 0.42 0.45 0.46 0.43 0.35 0.30 0.32 0.37 0.39 0.36 0.32 0.31 0.32", "r²SCAN, half a hole": "0.00 0.00 0.00 0.00 0.01 0.05 0.10 0.17 0.29 0.45 0.62 0.66 0.63 0.70 0.83 1.05 1.33 1.33 1.05 0.83 0.82 0.81 0.73 0.64 0.63 0.60 0.57 0.55 0.57 0.59 0.56 0.48 0.40 0.38 0.42 0.45 0.42 0.37 0.35 0.36 0.37", "LAK, whole hole": "0.00 0.00 0.00 0.00 0.00 0.01 0.05 0.14 0.32 0.56 0.76 0.77 0.72 0.79 0.91 1.06 1.14 0.95 0.71 0.60 0.59 0.57 0.52 0.48 0.46 0.45 0.42 0.41 0.41 0.44 0.45 0.42 0.35 0.30 0.32 0.37 0.39 0.35 0.31 0.30 0.31"}, "peaks_in_eV_(and_Mb)": {"r²SCAN, whole hole": "533.2 (0.78), 535.9 (1.15), 542.9 (0.47), 545.9 (0.39)", "r²SCAN, half a hole": "536.2 (1.38), 542.4 (0.59), 545.5 (0.45)", "LAK, whole hole": "533.2 (0.79), 535.9 (1.14), 542.9 (0.46), 545.9 (0.39)"}, "edge_eV": {"r²SCAN, whole hole": 531.9, "r²SCAN, half a hole": 531.84, "LAK, whole hole": 531.84}, "mean_energy_eV": {"r²SCAN, whole hole": 538.48, "r²SCAN, half a hole": 538.78, "LAK, whole hole": 538.42}}, "absorption_with_the_defect": {"cross-section_in_Mb_at_every_0.5_eV_from_528_eV": {"r²SCAN, whole hole": "0.00 0.00 0.00 0.00 0.00 0.04 0.14 0.32 0.65 0.90 0.97 0.90 0.77 0.68 0.58 0.58 0.66 0.63 0.54 0.58 0.69 0.71 0.62 0.51 0.44 0.43 0.49 0.53 0.49 0.45 0.45 0.50 0.56 0.54 0.48 0.42 0.38 0.36 0.35 0.33 0.33", "r²SCAN, half a hole": "0.00 0.00 0.00 0.00 0.01 0.06 0.18 0.38 0.60 0.83 1.02 1.05 0.91 0.73 0.70 0.79 0.80 0.66 0.59 0.68 0.81 0.85 0.75 0.62 0.55 0.58 0.63 0.62 0.58 0.55 0.55 0.60 0.65 0.64 0.56 0.50 0.46 0.43 0.40 0.38 0.37", "LAK, whole hole": "0.00 0.00 0.00 0.00 0.01 0.06 0.16 0.39 0.75 0.93 0.92 0.83 0.72 0.65 0.55 0.54 0.62 0.60 0.53 0.57 0.67 0.67 0.59 0.48 0.42 0.41 0.48 0.52 0.49 0.45 0.46 0.51 0.55 0.52 0.45 0.40 0.37 0.35 0.34 0.33 0.32"}, "peaks_in_eV_(and_Mb)": {"r²SCAN, whole hole": "533.0 (0.97), 536.1 (0.67), 538.3 (0.71), 541.4 (0.53), 544.1 (0.56)", "r²SCAN, half a hole": "533.3 (1.07), 535.8 (0.82), 538.4 (0.86), 541.1 (0.63), 544.1 (0.66)", "LAK, whole hole": "532.6 (0.93), 536.2 (0.63), 538.3 (0.68), 541.4 (0.52), 544.0 (0.55)"}, "edge_eV": {"r²SCAN, whole hole": 531.35, "r²SCAN, half a hole": 531.18, "LAK, whole hole": 531.26}, "mean_energy_eV": {"r²SCAN, whole hole": 538.57, "r²SCAN, half a hole": 538.71, "LAK, whole hole": 538.51}}, "change_from_the_perfect_film_eV": {"edge": {"r²SCAN, whole hole": -0.55, "r²SCAN, half a hole": -0.66, "LAK, whole hole": -0.58}, "mean energy": {"r²SCAN, whole hole": 0.09, "r²SCAN, half a hole": -0.07, "LAK, whole hole": 0.09}}, "run_times": ["r²SCAN ground state, with core levels and field gradients, in VASP, 2 runs (155 to 156 atoms): 456 to 616 s each on 16 vCPUs (AMD EPYC).", "r²SCAN single point with a core hole, and its absorption at that density, in VASP, 2 runs (155 to 156 atoms): 1,445 to 2,563 s each on 16 vCPUs (AMD EPYC, Intel Xeon).", "r²SCAN single point with half a core hole, and its absorption at that density, in VASP, 2 runs (155 to 156 atoms): 1,825 to 2,795 s each on 16 vCPUs (AMD EPYC, Intel Xeon).", "LAK single point with a core hole, and its absorption at that density, in VASP, 2 runs (155 to 156 atoms): 1,137 to 2,022 s each on 16 vCPUs (AMD EPYC).", "LAK ground state, with core levels and field gradients, in VASP, 2 runs (155 to 156 atoms): 703 to 704 s each on 16 vCPUs (AMD EPYC)."]}